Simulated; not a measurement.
{"formula": "CaGeF6", "space_group": "R-3", "property": "Bader charges", "method": {"name": "r²SCAN, with Bader's analysis of the density", "program": "our DFT code", "known_error": "In our tests on over 100 crystals, our DFT code's and VASP's mean charges of an element differed by 0.01 e in the median, and by about 0.3 e at most, in perchlorates, where our DFT code's match a calculation with all the electrons."}, "notes": ["A Bader charge is not an oxidation state: in a salt it's usually smaller, and in an alloy it also counts how the atoms share the space.", "Our own script averages the atoms' charges, and gives any maximum of the density on a bond between two like atoms of a non-metal or metalloid to those atoms.", "The remaining notes are on the crystal's structure and ground state.", "The gap of a halide in r²SCAN is typically 25 to 35% too narrow, by our tests."], "values": {"mean_charges_e": {"Ca": 1.73, "Ge": 2.83, "F": -0.76}, "mean_basin_volumes_Å3": {"Ca": 12.0, "Ge": 5.4, "F": 15.9}}, "structure": {"cell": {"a": 5.293, "c": 14.172}, "sites": [["Ca", "3a", 0, 0, 0], ["Ge", "3b", 0, 0, 0.5], ["F", "18f", 0.0433, 0.4044, 0.2402]], "relaxed_in": "r²SCAN", "starting_structure": "a calculated one, made by putting other elements into a structure from the Materials Project or the Crystallography Open Database and relaxing it with the learned potential PET-OMat"}, "ground_state": {"method": "r²SCAN", "program": "our DFT code", "energy_above_hull_meV_per_atom": 0, "magnetic_order": "none"}, "run_times": {"this_property": ["Our DFT code, r²SCAN single point with Bader charges (8 atoms, 7×7×7 k-mesh): 8 s on 4 vCPUs (AMD EPYC)."]}}